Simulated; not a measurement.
{"formula": "NiPt5", "space_group": "Cmmm", "property": "magnetic moments under pressure", "method": {"name": "r²SCAN, from cells of slightly less and more volume with the shape and atoms relaxed, at 0 K", "program": "dft", "known_error": "In our tests of r²SCAN on three strongly magnetic metals, the net moment's fall with pressure was within 12% of the measured one in two of them, but three times too small in YFe₂, and in 29 crystals whose d ln m/d ln V was 1 or more, another meta-GGA found no magnetic order in half, and typically differed by a factor of two in the rest."}, "notes": ["The values leave out spin–orbit coupling.", "The remaining notes are on the crystal's structure and ground state.", "r²SCAN can give a metal moments that are too large, or that the real one lacks, and can choose the wrong order."], "caution": "Some of these results are doubtful; see the notes after them.", "values": {"log_moment_slope_with_log_volume": null, "hydrostatic_bulk_modulus_GPa": null}, "structure": {"cell": {"a": 3.875, "b": 11.663, "c": 3.906}, "sites": [["Ni", "2a", 0, 0, 0], ["Pt", "2c", 0.5, 0, 0.5], ["Pt", "4i", 0, 0.3403, 0], ["Pt", "4j", 0, 0.1653, 0.5]], "relaxed_in": "r²SCAN", "starting_structure": "a calculated one from the Alexandria database"}, "ground_state": {"method": "r²SCAN", "program": "dft", "energy_above_hull_meV_per_atom": 0, "magnetic_order": "ferromagnetic", "kind_of_order_is_decided_in_this_method": false}, "notes_on_the_results": {"notes": ["Under pressure the cell's shape doesn't follow smoothly, so the numbers that follow may be far off, and don't count as results. With 2% less and more volume (steps of 0.02 in ln V), and the shape and atoms relaxed, in the same magnetic order, the pressure changes by +5.42 and −4.84 GPa, which is a bulk modulus of 257 GPa. Each 1% of volume changes a by 0.32%, b by 0.36% and c by 0.32%. The integral of the spin density's size, which is 0.39 μB per atom, changes by −2.58% when squeezed and by +2.55% when stretched, so d ln m/d ln V is 1.28. The net moment changes by −0.054 and +0.053 μB per formula unit.", "Its elastic constants didn't settle whether the structure is mechanically stable, and these results are for it with its symmetry kept.", "The remaining notes are on the crystal's structure and ground state.", "A distortion to a lower symmetry strains the crystal by up to 0.3% and shifts atoms by up to 0.02 Å, which is averaged out in the structure that is given.", "Spin–orbit coupling takes the ground state's density of states at the Fermi level from 1.03 to 1.34 per eV per atom. So large a change may come from a sharp peak, and is then unreliable."]}, "run_times": {"this_property": ["r²SCAN relaxation in a fixed cell, 9 runs (12 atoms, 486 k-points, spin-polarised): from 34 s (1 step) to 81 s (3 steps) on 16 vCPUs (AMD EPYC), summing to 9.0 min."]}}